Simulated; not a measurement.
{"formula": "RuSn4", "space_group": "I4/mmm", "property": "Bader charges", "method": {"name": "r²SCAN, with Bader's analysis of the density", "program": "our DFT code", "known_error": "In our tests on over 100 crystals, our DFT code's and VASP's mean charges of an element differed by 0.01 e in the median, and by about 0.3 e at most, in perchlorates, where our DFT code's match a calculation with all the electrons."}, "notes": ["A Bader charge is not an oxidation state: in a salt it's usually smaller, and in an alloy it also counts how the atoms share the space.", "Our own script averages the atoms' charges, and gives any maximum of the density on a bond between two like atoms of a non-metal or metalloid to those atoms.", "Electrons between the atoms, as in an electride, count as an atom's unless the density has a maximum there.", "The values leave out spin–orbit coupling.", "The remaining notes are on the crystal's structure and ground state.", "r²SCAN puts grey tin, the reference for Sn, about 0.1 eV per atom too far below white tin, the metal (against the real difference in Mehl et al., arXiv:2010.07168). So a metal's formation energy can be about 0.1 eV too high for each Sn atom, as our fit to measured intermetallics also finds, with a wide scatter. That changes its energy above the hull only where elemental Sn is a competing phase."], "values": {"mean_charges_e": {"Ru": -0.76, "Sn": 0.19}, "mean_basin_volumes_Å3": {"Ru": 20.1, "Sn": 25.1}}, "structure": {"cell": {"a": 4.448, "c": 12.185}, "sites": [["Ru", "2a", 0, 0, 0], ["Sn", "8g", 0, 0.5, 0.1299]], "relaxed_in": "r²SCAN", "starting_structure": "a calculated one from the Alexandria database"}, "ground_state": {"method": "r²SCAN", "program": "our DFT code", "energy_above_hull_meV_per_atom": 81, "magnetic_order": "none"}, "notes_on_the_results": {"notes": ["The remaining notes are on the crystal's structure and ground state.", "The crystal's relaxation began in space group Ccce with 10 atoms in the primitive cell, and ended within 0.03 Å of the higher symmetry of space group I4/mmm."]}, "run_times": {"this_property": ["Our DFT code, r²SCAN single point with Bader charges (5 atoms, 800 k-points): 17 s on 4 vCPUs (Intel Xeon)."]}}